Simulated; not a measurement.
{"formula": "CoRuF5", "space_group": "C2/c", "property": "relaxed structure and formation energy", "method": {"name": "r²SCAN+U (U = 2.3 eV on Co)", "program": "dft", "known_error": "On oxides and halides with a U in our tests, it missed measured formation enthalpies by 0.03 eV per atom and volumes by 1% on average. Its competing phases and elements may have used one too. Put on one zero, their energies agreed within 0.13 meV per atom in nine of ten, but about one magnetic run in fifty ended in another state."}, "notes": ["A learned potential took the relaxation's first steps, and DFT finished it. No distortion of lower symmetry was looked for, except any that an order of spins or orbitals brings, so the crystal may be unstable against one.", "The hull is built from a list of measured and predicted phases of these elements, in the same method. Most of those were relaxed by a learned potential and then loosely by DFT, which in a few left the potential's cell as it was.", "The energies of the metals with a U, and of O₂, F₂ and Cl₂, each have a shift that is fitted to measured formation enthalpies.", "In our tests on fluorides of Cr and Co, the method favoured the metal's higher valence by about 0.2 eV per metal atom, which bears on the energy above the hull.", "A label such as F1 counts that element's sites, in the structure's order.", "The formation energy is relative to Co's fitted energy, hcp Ru and F₂'s fitted energy.", "Our list of phases has no other structure of this formula, so none was compared.", "Its gap is called direct or indirect in the zone of the magnetic cell, which is twice as large as the crystal's primitive cell and folds its bands.", "The calculation leaves out spin–orbit coupling, which is strong on Ru, and can change or remove the moments, and with them the order and any gap.", "r²SCAN+U can choose the wrong magnetic order, or give one to a crystal that really has none."], "caution": "Some of these results are doubtful; see the notes after them.", "structure": {"cell": {"a": 8.572, "b": 6.304, "c": 7.428, "beta": 114.78}, "sites": [["Co", "4e", 0, 0.4719, 0.25], ["Ru", "4a", 0, 0, 0], ["F", "4e", 0, 0.1315, 0.25], ["F", "8f", 0.0295, 0.3055, 0.961], ["F", "8f", 0.2513, 0.4557, 0.3577]], "relaxed_in": "r²SCAN+U (U = 2.3 eV on Co)", "before_relaxation": {"source": "a calculated one from the Alexandria database", "space_group": "C2/c", "cell": {"a": 8.623, "b": 6.446, "c": 7.483, "beta": 114.65}, "sites": [["Co", "4e", 0, 0.4811, 0.25], ["Ru", "4a", 0, 0, 0], ["F", "4e", 0, 0.1213, 0.25], ["F", "8f", 0.0268, 0.3067, 0.964], ["F", "8f", 0.2499, 0.454, 0.3602]]}}, "values": {"formation_energy_eV_per_atom": -2.01, "energy_above_hull_meV_per_atom": 75, "band_gap_eV": 0.81, "gap_is_direct": true, "least_direct_gap_eV": 0.81, "density_g_per_cm3": 4.65, "volume_Å3_per_atom": 13.01, "magnetic_order": "antiferromagnetic", "kind_of_order_is_decided_in_this_method": false, "net_moment_μB_per_formula_unit": 0.0, "dimensions_of_bonding": 3, "is_polar": false, "nearest_neighbours_Å": {"Co–F": 1.96, "Ru–F": 1.96}, "neighbours": {"Co": "7 F (5 at 1.96 to 2.15 and 2 at 2.50 Å) [distorted CoF₇ pentagonal bipyramid]", "Ru": "6 F (2 at 1.96, 2 at 1.98 and 2 at 2.03 Å) [RuF₆ octahedron, angles 78 to 102°]", "F1": "2 Ru at 2.03 Å and 1 Co at 2.15 Å", "F2": "1 Ru at 1.98 Å and 2 Co at 2.04 and 2.50 Å", "F3": "1 Co at 1.96 Å and 1 Ru at 1.96 Å (Co–F–Ru 166°)"}, "shortest_distances_of_other_pairs_Å": {"Co–Ru": 3.51, "Ru–Ru": 3.71, "Co–Co": 3.73}, "lowest_mixture_of_other_formulas": [{"formula": "CoRuF6", "space_group": "P-1", "share_of_atoms": 0.857, "formation_energy_eV_per_atom": -2.137, "structure_is_from": "OQMD"}, {"formula": "CoF2", "space_group": "P4_2/mnm", "share_of_atoms": 0.107, "formation_energy_eV_per_atom": -2.363, "structure_is_from": "the Materials Project"}, {"formula": "Ru", "share_of_atoms": 0.036}], "energy_above_that_mixture_meV_per_atom": 75}, "notes_on_the_results": {"notes": ["Through its 7 F, Co shares edges with 2 Co and 2 Ru, and corners with 4 Ru. Through its 6 F, Ru shares edges with 2 Co, and corners with 4 Co and 2 Ru (Ru–F–Ru 132°).", "The magnetic order is undecided, since the lowest states are too close to rank with confidence.", "The gap depends on the order: in r²SCAN+U and on the same k-points, another state, with a net moment of 4.0 μB per formula unit, has a gap that is 0.14 eV narrower.", "Occupations of the d shells' natural orbitals, out of 1 for each spin, with U = 2.3 eV on Co: Co, majority 1.00 × 4, 0.99 and minority 0.99 × 2, 0.09, 0.06, 0.04.", "The electrons with a U may settle in several states, and this is the lowest that a search found in this cell.", "The crystal has moments on Ru, which has no U, and in our tests on such compounds the gap in r²SCAN+U was typically a third of HSE06's."]}, "run_times": {"relaxation_and_ground_state": ["The learned potential PET-OMat, first guess at the structure, which DFT may not use (14 atoms): 11 s on 4 vCPUs (AMD EPYC).", "r²SCAN+U single point, 4 runs (14 atoms): from 16 s (128 k-points, light settings) to 28 s (63 k-points, spin-polarised) on 4 vCPUs (AMD EPYC), summing to 86 s.", "r²SCAN+U single point, 24 runs (spin-polarised): from 12 s (28 atoms, 18 k-points, light settings) to 55 s (28 atoms, 128 k-points) on 16 vCPUs, summing to 12 min.", "r²SCAN+U search for the lowest filling of the orbitals, 2 runs (spin-polarised, light settings): 36 s (28 atoms, 8 k-points) and 6.1 min (14 atoms, 16 k-points) on 4 vCPUs (AMD EPYC).", "r²SCAN+U relaxation (14 atoms, 128 k-points, spin-polarised, 8 steps): 33 s on 16 vCPUs (AMD EPYC).", "r²SCAN+U single point with band energies, 2 runs (28 atoms, 128 k-points, spin-polarised): 49 s (bands at 38 k-points) and 1.8 min (bands at 225 k-points) on 16 vCPUs (AMD EPYC).", "Together these used 4.6 vCPU-hours."]}}